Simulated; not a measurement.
{"formula": "Hf2MnGe2", "space_group": "C2/m", "property": "altermagnetism and spin splitting", "method": {"name": "r²SCAN", "program": "dft", "known_error": "Its classing of a given order agreed with a second analysis for all 137 antiferromagnets in our tests, so it is as sure as the calculated order and structure."}, "notes": ["These values belong to the calculated collinear order, which may well not be the real one, and another order would have others.", "In the calculated order, spins are opposed in all of the Mn–Mn pairs at 3.08 Å and in none at 3.83 Å. The real crystal's pattern can be another.", "The values leave out spin–orbit coupling.", "The remaining notes are on the crystal's structure and ground state.", "A non-collinear magnetic order, of which none was calculated, may be lower.", "r²SCAN can give a metal moments that are too large, or that the real one lacks, and can choose the wrong order."], "values": {"is_altermagnet": false, "largest_spin_moment_within_a_sphere_μB": 3.0}, "structure": {"cell": {"a": 10.485, "b": 3.83, "c": 9.712, "beta": 118.16}, "sites": [["Hf", "4i", -0.0131, 0, 0.3203], ["Hf", "4i", 0.1939, 0, 0.1078], ["Mn", "4i", 0.2893, 0, 0.6382], ["Ge", "4i", 0.3643, 0, 0.4329], ["Ge", "4i", 0.4737, 0, 0.1156]], "relaxed_in": "r²SCAN", "starting_structure": "a calculated one from the Alexandria database"}, "ground_state": {"method": "r²SCAN", "program": "dft", "energy_above_hull_meV_per_atom": 69, "magnetic_order": "antiferromagnetic"}, "notes_on_the_results": {"notes": ["It isn't an altermagnet, since a translation takes one spin's atoms to the other's, which makes the two spins' bands the same at every k-point. None of the orders that were searched is one."]}}